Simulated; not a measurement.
{"reaction": "TeCl(OMe) → TeCl + OMe", "what": "Loss of OMe from chloro(methoxo)tellurium as a radical, in the gas", "ligands": {"OMe": "methoxo"}, "about": "Each species is calculated as one uncharged molecule in vacuum, in its lowest form found, whatever its form in a real solid, liquid or vapour. Molecules are chosen to fill series, and some have never been made.", "series": ["Loss of OMe from MCl(OMe) as a radical, in the gas", "Loss of X from TeClX as a radical, in the gas", "Loss of OMe from Te(OMe)Z as a radical, in the gas"], "method": {"program": "The DFT code, in Gaussian basis sets, with all electrons and scalar relativity (X2C).", "structures": "Shapes, conformers and spins were searched with the learned potential OrbMol-v2. The lowest few of each spin were then relaxed in PBE0-D3(BJ), which also gave the harmonic vibrations. That used x2c-TZVPPall on C and H, and the energies' basis on other atoms.", "energies": "Single points on those structures, each with a search for lower electronic states, in x2c-TZVPPall (quadruple zeta from K on) with added diffuse functions, and with no counterpoise correction. Open shells are unrestricted, and so is a singlet where that lowers it. Each species has the spin that is lowest in ωB97M-V, which is the main method. ωB97M(2) is a double hybrid.", "CCSD(T)": "On restricted Hartree–Fock orbitals, in x2c-TZVPPall, plus MP2's change on going to x2c-QZVPPall with added diffuse functions. Hf to Hg instead have cc-pwCVTZ-PP and cc-pwCVQZ-PP, with core potentials. The valence is correlated, with any shells just under it, and the rest is frozen. It isn't extrapolated to a complete basis.", "thermal_terms": "An ideal gas at 1 bar, of rigid rotors with PBE0-D3(BJ)'s unscaled harmonic vibrations. The entropy of modes under about 100 cm⁻¹ is damped by Grimme's formula. Only one conformer counts, so entropies and free energies of floppy molecules are rough. All the methods share these terms, and the spin–orbit shift.", "charges_and_bond_orders": "Intrinsic charges and spin populations come from the DFT code's own form of intrinsic atomic orbitals, and bond orders are Wiberg–Mayer indices in similar orbitals.", "spin_orbit_coupling": "Its shift is that of self-consistent two-component PBE0, in a triple-zeta basis with spin–orbit core potentials on heavy atoms. A light degenerate radical has its first-order lowering instead, and a free F, Cl or Br atom has its hydride's shift plus that lowering (an atom's from the DFT code's built-in PBE atom)."}, "check_against_measurements": "This reaction counts as unchecked, as the check had too few cases like it. On 36 measured main-group bond enthalpies (nearly all to H, halogens or alkyls, and none of them to Ga or In), ωB97M-V is off by a mean of 10 kJ/mol (3.1%), and passes the marks that were set beforehand.", "check_of_the_search": "Of 139 random reactions that were searched again, with 2.5 times the effort and other random starts, 0 of 263 species and 2 of 32 saddles came out over 4 kJ/mol lower. The largest fall in a barrier was 41 kJ/mol (13%). The reaction enthalpies moved by a mean of 0.1 kJ/mol (0.04%). That leaves out 1 whose repeat hadn't ended.", "doubts": ["TeCl has a degenerate ground state, whose spin–orbit lowering (about 22 kJ/mol to first order) is treated only roughly, and may be missed in part or wholly. Every method shares that error."], "products_less_reactants": {"enthalpy_at_298_K_kJ_per_mol": {"ωB97M-V": 209.8, "PBE0-D3(BJ)": 203.5, "r²SCAN-D4": 201.5, "ωB97M(2)": 224.5, "CCSD(T)": 222.4}, "agreement": "The 5 values agree on its sign. They span 23 kJ/mol, or 11% of ωB97M-V's.", "its_parts_kJ_per_mol": {"ωB97M-V electronic energy": 247.1, "spin–orbit shift": -25.4, "PBE0-D3(BJ) zero-point energy": -14.5, "heating to 298 K": 2.6}, "PBE0-D3(BJ)_entropy_at_298_K_J_per_mol_K": 143, "ωB97M-V_Gibbs_energy_at_1_bar_kJ_per_mol": {"298 K": 167, "500 K": 137, "700 K": 108}, "D3(BJ)_dispersion's_part_of_PBE0's_value_kJ_per_mol": 7.6}, "the_broken_bond_in_PBE0-D3(BJ)": {"ligand": "OMe", "distances_Å": {"Te–O": 1.933}, "bond_order": 0.85, "relaxed_force_constant_N_per_m": 341, "ligand's_intrinsic_charge_e": -0.39, "ligand's_Bader_charge_e": -0.53, "electronic_energy_to_part_the_unrelaxed_fragments_kJ_per_mol": 248, "their_relaxation_afterwards_kJ_per_mol": {"the rest": 0, "the ligand": -7}}, "ceilings_on_the_rate": {"method": "A rough ceiling, as no path was searched: the equilibrium constant, times the rate at which the two products would rejoin if every collision of hard spheres 5 Å across did so, and at most kT/h. A barrier to rejoining, a change of spin or the need to line up makes the real rate lower, perhaps by powers of ten. It's the forward rate alone, in the high-pressure limit, so a small molecule at a reactor's pressure can be far slower, and a surface far faster. The rates aren't checked against measurements, and an error of 10 kJ/mol changes one 8-fold at 300 °C. The methods share their entropies, whose error can be tenfold too, and isn't in the spread.", "200 °C": {"log10_of_the_rate_per_s": {"ωB97M-V": -5.7, "PBE0-D3(BJ)": -5.1, "r²SCAN-D4": -4.8, "ωB97M(2)": -7.4, "CCSD(T)": -7.1}, "spread_across_methods_in_powers_of_ten": 2.5, "in_ωB97M-V": {"set_by": "the products' parting", "ΔH_kJ_per_mol": 209, "log10_of_the_prefactor_of_exp(−ΔH/RT)_per_s": 17.3}}, "300 °C": {"log10_of_the_rate_per_s": {"ωB97M-V": -1.7, "PBE0-D3(BJ)": -1.1, "r²SCAN-D4": -1.0, "ωB97M(2)": -3.1, "CCSD(T)": -2.9}, "spread_across_methods_in_powers_of_ten": 2.1, "in_ωB97M-V": {"set_by": "the products' parting", "ΔH_kJ_per_mol": 209, "log10_of_the_prefactor_of_exp(−ΔH/RT)_per_s": 17.3}}, "400 °C": {"log10_of_the_rate_per_s": {"ωB97M-V": 1.1, "PBE0-D3(BJ)": 1.6, "r²SCAN-D4": 1.8, "ωB97M(2)": 0.0, "CCSD(T)": 0.1}, "spread_across_methods_in_powers_of_ten": 1.8, "in_ωB97M-V": {"set_by": "the products' parting", "ΔH_kJ_per_mol": 208, "log10_of_the_prefactor_of_exp(−ΔH/RT)_per_s": 17.2}}}, "species": [{"species": "TeCl(OMe)", "name": "chloro(methoxo)tellurium", "formula": "CH3ClOTe", "spin": "singlet", "starts_relaxed": {"by the learned potential": 32, "by DFT, until clearly higher": 3}, "in_PBE0-D3(BJ)": {"bonds_to_the_centre": [{"ligand": "Cl", "count": 1, "distances_Å": {"Te–Cl": 2.336}, "bond_order": 0.86, "relaxed_force_constant_N_per_m": 222, "ligand's_intrinsic_charge_e": -0.34}, {"ligand": "OMe", "count": 1, "distances_Å": {"Te–O": 1.933}, "bond_order": 0.85, "relaxed_force_constant_N_per_m": 341, "ligand's_intrinsic_charge_e": -0.39}], "angles_degrees": {"Cl–Te–O": [98]}, "centre's_charge_e": {"intrinsic": 0.72, "Bader": 1.01}, "dipole_moment_D": 1.9, "highest_filled_level_eV": -6.36, "orbital_gap_eV": 4.11, "zero_point_energy_kJ_per_mol": 112.3, "entropy_at_298_K_J_per_mol_K": 344, "strongest_harmonic_infrared_bands_[cm⁻¹,km/mol]": [[370, 42], [591, 47], [1068, 135], [3028, 49], [3103, 20]], "atoms_Å": "Te 0.000 0.000 0.000; Cl 1.544 -1.613 0.686; C 1.108 1.923 1.844; O -0.007 1.078 1.604; H 2.002 1.337 2.071; H 1.314 2.575 0.990; H 0.855 2.534 2.711"}}, {"species": "TeCl", "name": "tellurium monochloride", "formula": "ClTe", "spin": "doublet", "⟨S²⟩_in_ωB97M-V": 0.753, "starts_relaxed": {"by the learned potential": 8, "by DFT, until clearly higher": 1}, "in_PBE0-D3(BJ)": {"bonds_to_the_centre": [{"ligand": "Cl", "count": 1, "distances_Å": {"Te–Cl": 2.31}, "bond_order": 1.04, "relaxed_force_constant_N_per_m": 254, "ligand's_intrinsic_charge_e": -0.27}], "centre's_charge_e": {"intrinsic": 0.27, "Bader": 0.44}, "centre's_intrinsic_spin_population": 0.92, "dipole_moment_D": 1.35, "highest_filled_level_eV": -6.43, "orbital_gap_eV": 2.1, "zero_point_energy_kJ_per_mol": 2.4, "entropy_at_298_K_J_per_mol_K": 253, "strongest_harmonic_infrared_bands_[cm⁻¹,km/mol]": [[394, 27]], "atoms_Å": "Te 0.000 0.000 0.000; Cl -0.025 -2.109 0.943"}}, {"species": "OMe", "name": "methoxyl radical", "formula": "CH3O", "smiles": "C[O]", "spin": "doublet", "⟨S²⟩_in_ωB97M-V": 0.754}], "run_times": ["search over shapes, conformers and spins, with the learned potential OrbMol-v2, 3 runs (2 to 7 atoms): 8 to 25 s each on 4 vCPUs (AMD EPYC).", "PBE0-D3(BJ) relaxations and vibrations, in the DFT code, 3 runs (2 to 7 atoms): 26 to 222 s each on 4 vCPUs (AMD EPYC).", "single points in four functionals, with PBE0's charges and bond orders, in the DFT code, 3 runs (2 to 7 atoms): 17 to 169 s each on 4 vCPUs (AMD EPYC).", "PBE0 single points without and with spin–orbit coupling, in the DFT code, 3 runs (2 to 7 atoms): 7 to 14 s each on 4 vCPUs (AMD EPYC).", "CCSD(T) in a triple-zeta basis, and MP2 in a quadruple-zeta one, in the DFT code (7 atoms): 35 s on 8 vCPUs (AMD EPYC).", "CCSD(T) in a triple-zeta basis, and MP2 in a quadruple-zeta one, in the DFT code, 2 runs (2 to 5 atoms): 16 s each on 4 vCPUs (AMD EPYC).", "PBE0-D3(BJ) single points of the two unrelaxed fragments, in the DFT code (2 atoms): 10 s on 4 vCPUs (AMD EPYC)."]}